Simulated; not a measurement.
{"formula": "Ba3Zn3Ga2", "space_group": "Cmcm", "property": "relaxed structure and formation energy", "method": {"name": "r²SCAN", "program": "dft", "known_error": "On alloys and other crystals with few anions or none in our tests, it missed measured formation enthalpies by 0.05 eV per atom and volumes by 1.5% on average. Its competing phases and elements may have used any of our builds. Put on one zero, their energies agreed within 0.13 meV per atom in nine of ten, but about one magnetic run in fifty ended in another state."}, "notes": ["A learned potential took the relaxation's first steps, and DFT finished it. No distortion of lower symmetry was looked for, except any that an order of spins or orbitals brings, so the crystal may be unstable against one.", "The hull is built from a list of measured and predicted phases of these elements, in the same method. Most of those were relaxed by a learned potential and then loosely by DFT, which in a few left the potential's cell as it was.", "The states at the Fermi level are averaged over about 0.1 eV.", "A label such as Ba1 counts that element's sites, in the structure's order.", "The formation energy is relative to bcc Ba, hcp Zn and α-Ga.", "Our list of phases has no other structure of this formula, so none was compared."], "structure": {"cell": {"a": 4.455, "b": 12.671, "c": 16.476}, "sites": [["Ba", "4c", 0, 0.1347, 0.25], ["Ba", "8f", 0, 0.4352, 0.1023], ["Zn", "4c", 0, 0.8337, 0.25], ["Zn", "8f", 0, 0.1783, 0.0326], ["Ga", "8f", 0, 0.2783, 0.6051]], "relaxed_in": "r²SCAN", "before_relaxation": {"source": "a calculated one from the Alexandria database", "space_group": "Cmcm", "cell": {"a": 4.526, "b": 12.627, "c": 16.718}, "sites": [["Ba", "4c", 0, 0.1359, 0.25], ["Ba", "8f", 0, 0.4344, 0.1037], ["Zn", "4c", 0, 0.8368, 0.25], ["Zn", "8f", 0, 0.172, 0.0327], ["Ga", "8f", 0, 0.2785, 0.6041]]}}, "values": {"formation_energy_eV_per_atom": -0.328, "energy_above_hull_meV_per_atom": 41, "cohesive_energy_eV_per_atom": 2.35, "band_gap_eV": 0.0, "states_at_fermi_level_per_eV_per_atom": 0.63, "unenhanced_sommerfeld_coefficient_mJ_per_K2_per_mol_of_atoms": 1.48, "density_g_per_cm3": 5.34, "volume_Å3_per_atom": 29.07, "magnetic_order": "none", "dimensions_of_bonding": 3, "is_polar": false, "nearest_neighbours_Å": {"Zn–Ga": 2.59, "Ba–Zn": 3.36}, "neighbours": {"Ba1": "5 Zn (2 at 3.36, 2 at 3.62 and 1 at 3.81 Å), 4 Ga at 3.45 Å and 4 Ba at 4.16 Å", "Ba2": "7 Zn (5 at 3.45 to 3.54 and 2 at 3.97 Å), 4 Ga (2 at 3.50, 1 at 3.63 and 1 at 3.95 Å) and 3 Ba (1 at 3.75 and 2 at 4.16 Å)", "Zn1": "2 Ga at 2.78 Å (119° apart) and 7 Ba (2 at 3.36, 4 at 3.54 and 1 at 3.81 Å)", "Zn2": "3 Ga (2 at 2.59 and 1 at 2.60 Å), 2 Zn at 3.07 Å and 6 Ba at 3.45 to 3.97 Å", "Ga": "4 Zn (2 at 2.59, 1 at 2.60 and 1 at 2.78 Å) and 5 Ba (2 at 3.45, 2 at 3.50 and 1 at 3.63 Å)"}, "lowest_mixture_of_other_formulas": [{"formula": "Ba8Ga7", "space_group": "P2_13", "share_of_atoms": 0.536, "formation_energy_eV_per_atom": -0.468, "structure_is_from": "the Materials Project"}, {"formula": "BaZn5", "space_group": "Cmcm", "share_of_atoms": 0.413, "formation_energy_eV_per_atom": -0.26, "structure_is_from": "the Materials Project"}, {"formula": "Ba2Zn3", "space_group": "Immm", "share_of_atoms": 0.051, "formation_energy_eV_per_atom": -0.215, "structure_is_from": "Alexandria"}], "energy_above_that_mixture_meV_per_atom": 41}, "notes_on_the_results": {"notes": ["The relaxed crystal is itself among the listed phases, one from Alexandria.", "Weak moments appear on a coarse mesh of k-points, but the finest leaves only a net 0.42 μB in its cell of 16 atoms, which counts as a trace."]}, "run_times": {"relaxation_and_ground_state": ["The learned potential PET-MAD, first guess at the structure, which DFT may not use (16 atoms): 11 s on 4 vCPUs (AMD EPYC).", "r²SCAN single point, 2 runs (16 atoms): 25 s (96 k-points, light settings) and 41 s (24 k-points, spin-polarised) on 4 vCPUs (AMD EPYC).", "r²SCAN single point, 3 runs (16 atoms, spin-polarised): from 15 s (96 k-points, light settings) to 49 s (192 k-points) on 16 vCPUs (AMD EPYC), summing to 83 s.", "r²SCAN relaxation (16 atoms, 96 k-points, spin-polarised, 5 steps): 45 s on 16 vCPUs (AMD EPYC).", "r²SCAN single point with band energies (16 atoms, 108 k-points, bands at 112 k-points): 24 s on 16 vCPUs (AMD EPYC).", "Together these used 46 vCPU-minutes."]}}